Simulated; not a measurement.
{"formula": "CsYTe4", "space_group": "P4/nbm", "property": "relaxed structure and formation energy", "method": {"name": "r²SCAN+rVV10", "program": "dft"}, "notes": ["A learned potential took the relaxation's first steps, and DFT finished it. No distortion of lower symmetry was looked for, except any that an order of spins or orbitals brings, so the crystal may be unstable against one.", "The values with spin–orbit coupling rest on a further run, with no atom moved. All the others leave it out.", "The hull is built from a list of measured and predicted phases of these elements, in the same method. Most of those were relaxed by a learned potential and then loosely by DFT, which in a few left the potential's cell as it was.", "In our tests the cohesive energies of 22 transition metals missed by 0.4 eV per atom on average, and a compound carries its elements' errors in proportion.", "The formation energy is relative to bcc Cs, hcp Y (ferromagnetic in r²SCAN+rVV10, unlike the real metal; the moments lower that metal by about 40 meV per Y atom) and trigonal Te.", "Our list of phases has no other structure of this formula, so none was compared."], "caution": "Some of these results are doubtful; see the notes after them.", "values": {"formation_energy_eV_per_atom": -1.133, "energy_above_hull_meV_per_atom": 0, "cohesive_energy_eV_per_atom": 3.66, "band_gap_eV": 0.35, "gap_is_direct": false, "least_direct_gap_eV": 1.07, "density_g_per_cm3": 5.5, "volume_Å3_per_atom": 36.82, "magnetic_order": "none", "formation_energy_with_spin_orbit_eV_per_atom": -1.126, "band_gap_with_spin_orbit_eV": 0.32, "least_direct_gap_with_spin_orbit_eV": 1.03, "dimensions_of_bonding": 3, "is_polar": false, "nearest_neighbours_Å": {"Te–Te": 2.8, "Y–Te": 3.2, "Cs–Te": 3.9}, "neighbours": {"Cs": "8 Te at 3.90 Å", "Y": "8 Te at 3.20 Å [YTe₈ square antiprism]", "Te": "1 Te at 2.80 Å, 2 Y at 3.20 Å and 2 Cs at 3.90 Å"}, "lowest_mixture_of_other_formulas": [{"formula": "YTe3", "space_group": "Cmcm", "share_of_atoms": 0.381, "formation_energy_eV_per_atom": -1.081, "structure_is_from": "the Materials Project"}, {"formula": "Cs2Te5", "space_group": "Cmcm", "share_of_atoms": 0.333, "formation_energy_eV_per_atom": -0.686, "structure_is_from": "the Materials Project"}, {"formula": "CsYTe2", "space_group": "P6_3/mmc", "share_of_atoms": 0.286, "formation_energy_eV_per_atom": -1.673, "structure_is_by_analogy": true}], "energy_above_that_mixture_meV_per_atom": -14}, "structure": {"origin_choice": 2, "cell": {"a": 6.856, "c": 9.4}, "sites": [["Cs", "2a", 0.25, 0.25, 0], ["Y", "2b", 0.25, 0.25, 0.5], ["Te", "8m", 0.1055, 0.8945, 0.3063]], "relaxed_in": "r²SCAN+rVV10", "before_relaxation": {"source": "a calculated one, made by putting other elements into a structure from the Materials Project or the Crystallography Open Database and relaxing it with the learned potential PET-OMat", "space_group": "P4/nbm", "origin_choice": 2, "cell": {"a": 6.899, "c": 9.634}, "sites": [["Cs", "2a", 0.25, 0.25, 0], ["Y", "2b", 0.25, 0.25, 0.5], ["Te", "8m", 0.1048, 0.8952, 0.3109]]}}, "notes_on_the_results": {"notes": ["With a gap as narrow as this crystal's, r²SCAN+rVV10 can put the wrong valley lowest, as it does in Ge.", "Through its 8 Te, Y shares edges with 4 Y. That count leaves out Cs.", "The relaxed crystal is itself among the listed phases, one built by analogy with a form of CsGdTe₄.", "No moments survive from a start with parallel spins.", "The band gap is indirect, from Γ to a point near k = (0.29, 0.29, 0). The least direct gap lies at Γ. Here k is in the reciprocal axes of the conventional cell.", "In r²SCAN+rVV10, a gap as narrow as this crystal's is often half the real one, or less."], "on_the_method": {"known_error": "On compounds with a large volume per atom in our tests, it missed measured formation enthalpies by 0.06 eV per atom and volumes by 1.7% on average. Its competing phases and elements may have used any of our builds. Put on one zero, their energies agreed within 0.13 meV per atom in nine of ten, but about one magnetic run in fifty ended in another state."}}, "run_times": {"relaxation_and_ground_state": ["r²SCAN+rVV10 single point, 5 runs (12 atoms): from 9 s (36 k-points, light settings) to 20 s (128 k-points) on 4 vCPUs (Intel Xeon), summing to 74 s.", "r²SCAN+rVV10 relaxation, 2 runs (12 atoms): 10 s (36 k-points, 6 steps) and 17 s (96 k-points, 2 steps) on 16 vCPUs (Intel Xeon).", "r²SCAN+rVV10 single point with band energies (12 atoms, 64 k-points, bands at 39 k-points): 14 s on 16 vCPUs (Intel Xeon).", "r²SCAN+rVV10 single point with band energies (12 atoms, 64 k-points, bands at 10 k-points): 19 s on 4 vCPUs (Intel Xeon).", "r²SCAN+rVV10+SOC single point with band energies (12 atoms, 36 k-points, bands at 11 k-points): 22 s on 16 vCPUs (Intel Xeon).", "Together these used 23 vCPU-minutes."]}}